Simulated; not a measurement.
{"formula": "C11H8IN3O", "space_group": "P-1", "property": "effective masses", "method": {"name": "r²SCAN+rVV10 without spin–orbit coupling or phonons, as the bare bands' conductivity masses, averaged over each edge's carriers at 300 K", "program": "The DFT code and BoltzTraP2 26.3.1", "known_error": "We have no test on crystals of molecules or on bands as narrow as its electrons', whose masses depend strongly on the functional, and whose real carriers often hop as small polarons."}, "notes": ["A carrier's mass is the harmonic mean over directions.", "The distance to the next band is the least at one k-point, among the states within 0.1 eV of the edge.", "Spin–orbit coupling on its heavy atoms can change the masses markedly.", "Values are capped at 50 mₑ. A heavier mass is only rough, and the interpolation's noise can make it far too light.", "Coordinates of k are in the reciprocal axes of the conventional cell.", "The remaining notes are on the crystal's structure and ground state.", "In a crystal of molecules, the gap in r²SCAN+rVV10 was typically 35 to 45% narrower than by G₀W₀ in our tests."], "caution": "Some of these results are doubtful; see the notes after them.", "values": {"electron_mass_mₑ": 7.3, "electron_masses_by_direction_mₑ": {"at 19° from the normal to the ab plane": 3.4, "at 21° from the normal to the bc plane": 12, "at 3° from b": 33}, "electron_density_of_states_mass_mₑ": 10, "effective_density_of_conduction_states_at_300_K_per_cm3": 8e+20, "conduction_bottom_at": "zone-boundary point k = (0, 0.5, 0.5)", "distance_to_the_next_conduction_band_eV": 0.03, "hole_mass_mₑ": 2.8, "hole_masses_by_direction_mₑ": {"at 3° from [1−11]": 1.2, "at 16° from b": 5.5, "at 25° from the normal to the bc plane": "over 50"}, "hole_density_of_states_mass_mₑ": 8.0, "effective_density_of_valence_states_at_300_K_per_cm3": 5.7e+20, "valence_top_at": "near k = (0.41, −0.19, 0.03)", "distance_to_the_next_valence_band_eV": 0.25}, "structure": {"cell": {"a": 5.887, "b": 7.419, "c": 12.852, "alpha": 80.42, "beta": 84.88, "gamma": 68.51}, "sites": [["C", "2i", 0.0167, 0.0048, 0.2107], ["C", "2i", 0.0418, 0.518, 0.2202], ["C", "2i", 0.0856, 0.905, 0.3112], ["C", "2i", 0.0909, 0.1242, 0.6147], ["C", "2i", 0.17, 0.5919, 0.6441], ["C", "2i", 0.1694, 0.4006, 0.8382], ["C", "2i", 0.1799, 0.6998, 0.5356], ["C", "2i", 0.2269, 0.9237, 0.8158], ["C", "2i", 0.3365, 0.0468, 0.6416], ["C", "2i", 0.3814, 0.5105, 0.7027], ["C", "2i", 0.4045, 0.947, 0.7414], ["H", "2i", 0.1556, 0.0221, 0.1529], ["H", "2i", 0.1664, 0.3226, 0.9174], ["H", "2i", 0.176, 0.2583, 0.4702], ["H", "2i", 0.2125, 0.5315, 0.1875], ["H", "2i", 0.2755, 0.8463, 0.3309], ["H", "2i", 0.4045, 0.1127, 0.2395], ["H", "2i", 0.4737, 0.0688, 0.5842], ["H", "2i", 0.4495, 0.4751, 0.3311], ["O", "2i", 0.3692, 0.721, 0.4983], ["N", "2i", 0.0367, 0.2303, 0.5138], ["N", "2i", 0.0418, 0.4227, 0.3175], ["N", "2i", 0.3817, 0.4141, 0.7999], ["I", "2i", 0.3343, 0.7838, 0.9685]], "relaxed_in": "r²SCAN+rVV10", "starting_structure": "a measured one from the Crystallography Open Database"}, "ground_state": {"method": "r²SCAN+rVV10", "program": "dft", "energy_above_hull_meV_per_atom": 281, "magnetic_order": "none"}, "notes_on_the_results": {"notes": ["Holes, whose edge lies at a point near k = (0.41, −0.19, 0.03): 1.17 mₑ at 3° from [1−11], 5.47 at 16° from b and 76 at 25° from the normal to the bc plane, with a harmonic mean of 2.85. Their density-of-states mass, with all bands and valleys, is 7.98 mₑ. At the edge's own wavevector, the next band lies 0.55 eV lower. Among the states within 0.1 eV of the edge, that vertical distance falls to about 0.25 eV.", "HSE06 puts the conduction bottom at zone-boundary point k = (0, 0, 0.5), so the electrons' masses may differ from these.", "The remaining notes are on the crystal's structure and ground state.", "Its volume ends 7% smaller than in the measured structure from which it began. The calculation leaves out thermal and zero-point expansion."]}, "run_times": {"this_property": ["r²SCAN+rVV10 single point with band energies, 6 runs (48 atoms, 24 k-points): from 6 s (bands at 2 k-points) to 33 s (bands at 320 k-points) on 16 vCPUs (AMD EPYC), summing to 2.1 min.", "BoltzTraP2, band interpolation and Boltzmann transport (48 atoms, 4 bands, 579 irreducible k-points): 9 s on 4 vCPUs (AMD EPYC).", "Together these used 35 vCPU-minutes."]}}